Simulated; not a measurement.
{"formula": "Ni3TeO8", "space_group": "P2", "property": "Bader charges", "method": {"name": "r²SCAN+U (U = 2.4 eV on Ni), with Bader's analysis of the density", "program": "our DFT code", "known_error": "In our tests on over 100 crystals, our DFT code's and VASP's mean charges of an element differed by 0.01 e in the median, and by about 0.3 e at most, in perchlorates, where our DFT code's match a calculation with all the electrons."}, "notes": ["Sites are numbered by element in the order of the structure's list, and are given only where an element's atoms differ by 0.05 e or more.", "A range is over the atoms of one site, which the magnetic order or its distortion makes unlike.", "A Bader charge is not an oxidation state: in a salt it's usually smaller, and in an alloy it also counts how the atoms share the space.", "Our own script averages the atoms' charges, and gives any maximum of the density on a bond between two like atoms of a non-metal or metalloid to those atoms.", "Electrons between the atoms, as in an electride, count as an atom's unless the density has a maximum there.", "The values leave out spin–orbit coupling.", "The remaining notes are on the crystal's structure and ground state.", "r²SCAN+U can choose the wrong magnetic order, or give one to a crystal that really has none."], "caution": "The crystal's structure or ground state is in some doubt; see the notes after the results.", "values": {"mean_charges_e": {"Ni": 1.52, "Te": 3.43, "O": -1.0}, "charges_of_unlike_sites_e": {"Ni1": 1.49, "Ni2": 1.51, "Ni3": 1.55, "O1": {"from": -0.83, "to": -0.67}, "O2": -1.11, "O3": -1.07, "O4": -1.06}, "mean_basin_volumes_Å3": {"Ni": 7.5, "Te": 8.5, "O": 10.9}}, "structure": {"cell": {"a": 4.387, "b": 5.507, "c": 4.896, "beta": 88.59}, "sites": [["Ni", "1a", 0, 0, 0], ["Ni", "1b", 0, 0.6995, 0.5], ["Ni", "1c", 0.5, 0.4983, 0], ["Te", "1d", 0.5, 0.2052, 0.5], ["O", "2e", 0.2298, 0.7283, 0.1633], ["O", "2e", 0.2457, 0.9633, 0.6662], ["O", "2e", 0.2658, 0.2458, 0.1754], ["O", "2e", 0.2698, 0.4631, 0.6821]], "relaxed_in": "r²SCAN+U (U = 2.4 eV on Ni)", "starting_structure": "a calculated one from the Alexandria database"}, "ground_state": {"method": "r²SCAN+U", "program": "our DFT code", "energy_above_hull_meV_per_atom": 165, "magnetic_order": "ferromagnetic"}, "notes_on_the_results": {"notes": ["The remaining notes are on the crystal's structure and ground state.", "The gap depends on the magnetic order: on the k-points of the final runs in r²SCAN+U, an order with opposed spins at +5.9 meV per Ni has a gap of about 0.3 eV, where the given order has none.", "A distortion to a lower symmetry strains the crystal by up to 1.5% and shifts atoms by up to 0.07 Å, which is averaged out in the structure that is given.", "The crystal comes out as a metal with its U, which suits insulators: a U favours moments, and an order of charges or orbitals that would open a gap can be missed."]}, "run_times": {"this_property": ["Our DFT code, r²SCAN+U single point with Bader charges (24 atoms, 378 k-points, spin-polarised): 7.3 min on 16 vCPUs (AMD EPYC)."]}}